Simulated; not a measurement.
{"formula": "NiIr3", "space_group": "R-3m", "property": "optical response and colour of a metal", "method": {"name": "r²SCAN", "program": "dft", "known_error": "In our tests on 21 metals, its reflectance near 633 nm missed the measured one by 4 percentage points in the median, but by 19 to 28 in copper, TiN and AuAl₂, and in an earlier test by 38 in VN."}, "notes": ["The spectrum is that of independent particles, without local fields or spin–orbit coupling. The free electrons' damping isn't calculated, but taken as 0.1 eV. The transitions between bands are smeared by 0.1 eV, and their lifetimes, which would smooth peaks and dips, are left out.", "A reflectance is a flat surface's at normal incidence, and the colour is that of its mirror reflection in daylight. They and ε are means over polarisations. The film is free-standing and has that mean ε, and the sunlight is AM1.5G. The sphere is far smaller than the wavelength, and a value for a range is a mean over photon energy.", "These are the figures of the magnetic order that is given, and can change much with that order. The plasma energy and colour can be far off if the moments are false.", "The lowest plasmon is taken as the first energy at which ε₁ rises through zero with an ε₂ under 2, or under 5 if that zero is sharp.", "The remaining notes are on the crystal's structure and ground state.", "r²SCAN can give a metal moments that are too large, or that the real one lacks, and can choose the wrong order."], "caution": "The crystal's structure or ground state is in some doubt; see the notes after the results.", "structure": {"cell": {"a": 2.693, "c": 25.709}, "sites": [["Ni", "3a", 0, 0, 0], ["Ir", "3b", 0, 0, 0.5], ["Ir", "6c", 0, 0, 0.2533]], "relaxed_in": "r²SCAN", "starting_structure": "a calculated one from the Alexandria database"}, "values": {"unscreened_plasma_energy_of_free_electrons_eV": 7.99, "least_unscreened_plasma_energy_over_polarisations_eV": 7.31, "polarisation_of_plasmon_and_onset": "across c", "lowest_plasmon_eV": null, "interband_onset_eV": null, "reflectance_percent": {"450 nm": 71, "550 nm": 74, "633 nm": 76, "650 nm": 76}, "permittivity_at_633_nm": {"ε1": -24, "ε2": 31}, "interband_ε2": {"0.5 eV": 171, "0.75 eV": 112, "1 eV": 68, "1.25 eV": 49, "1.5 eV": 39, "2 eV": 29, "3 eV": 18, "5 eV": 6.8}, "plasmonic_quality_−ε1/ε2_at_633_nm": 0.77, "colour_CIELAB": {"L*": 89, "a*": 0, "b*": 2, "C*": 2}, "sunlight_absorbed_by_an_opaque_piece_percent": 21, "daylight_through_a_10_nm_film_percent": 12, "width_of_hyperbolic_range_eV": 0.0, "absorption_of_a_small_sphere_in_water_um2_per_um3": {"400 to 700 nm": 8.3, "700 to 1350 nm": 1.8}, "mean_interband_ε2_from_800_to_2500_nm": 80}, "ground_state": {"method": "r²SCAN", "program": "dft", "energy_above_hull_meV_per_atom": 32, "magnetic_order": "ferromagnetic", "kind_of_order_is_decided_in_this_method": false}, "notes_on_the_results": {"notes": ["The free electrons' plasma energy is 7.99 eV (8.3 across c and 7.3 along c). The plasmon is given for light polarised across c, where the crystal conducts best. That polarisation's ε₁ first rises through zero at 8.13 eV, but with an ε₂ of 3.7 that is too damped to count as a plasmon. With such a loss a zero counts only if its width is under a fifth of its energy, and this one's width is 7.06 eV. That polarisation has no plasmon up to 24 eV.", "For light polarised across c, the ε₂ of the transitions between bands is already over 1 at 0.3 eV, the lowest energy that is looked at, so no onset is given.", "The absorption of a small sphere of it in water has no strong, clear peak between 0.5 and 5 eV, but rises to 63 μm² per μm³ by 5 eV. The sphere's plasmon needs ε₁ near −3.5 and a small ε₂.", "The remaining notes are on the crystal's structure and ground state.", "Another structure of this formula, one from the Materials Project in space group I4/mmm, lies 14 meV per atom below the crystal.", "The magnetic order is undecided, since the lowest states are too close to rank with confidence."]}, "run_times": {"this_property": ["r²SCAN single point with independent-particle optics (4 atoms, 5,400 k-points, 38 empty bands, k·p interpolation between the k-points, spin-polarised): 3.9 min on 16 vCPUs (AMD EPYC)."]}}